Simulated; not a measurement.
{"formula": "C23H32N4", "space_group": "P1", "property": "relaxed structure and formation energy", "method": {"name": "r²SCAN+rVV10", "program": "dft", "known_error": "On molecular and organic crystals with hydrogen in our tests, none with a Hubbard U, it put 14 formation energies 0.1 eV per atom below their measured enthalpies, and made volumes 5% too small, on average. Its competing phases and elements may have used any of our builds. Put on one zero, their energies agreed within 0.13 meV per atom in nine of ten, but about one magnetic run in fifty ended in another state."}, "notes": ["The hull is built from a list of measured and predicted phases of these elements, in the same method. Most of those were relaxed by a learned potential and then loosely by DFT, which in a few left the potential's cell as it was.", "The formation energy leaves out zero-point energy, which matters with so much hydrogen.", "The cohesive energy is relative to free atoms, and not to free molecules.", "An organic compound can lie far above the hull and still keep, since its bonds change only over high barriers.", "The groups are judged by their atoms' distances, and leave out bonds to metals.", "A label such as C1 counts that element's sites, in the structure's order.", "The formation energy is relative to graphite, H₂ molecules and N₂ molecules.", "Our list of phases has no other structure of this formula, so none was compared.", "In a crystal of molecules, the gap in r²SCAN+rVV10 was typically 35 to 45% narrower than by G₀W₀ in our tests."], "values": {"formation_energy_eV_per_atom": -0.054, "energy_above_hull_meV_per_atom": 154, "cohesive_energy_eV_per_atom": 4.65, "band_gap_eV": 2.45, "gap_is_direct": false, "least_direct_gap_eV": 2.48, "density_g_per_cm3": 1.23, "volume_Å3_per_atom": 8.33, "magnetic_order": "none", "covalent_groups_of_non_metals_per_formula_unit": {"C16H19N2": 1, "C7H13N2": 1}, "dimensions_of_bonding": 0, "is_polar": true, "nearest_neighbours_Å": {"C–H": 1.08, "C–N": 1.33, "C–C": 1.35}, "neighbours": {"C1, C3, C4, C20, C21 and C23": "1 H at 1.08 to 1.09 Å and 2 C at 1.38 to 1.42 Å (C–C–C 108 to 121°)", "C2, C18 and C22": "3 C at 1.40 to 1.48 Å", "C5, C8, C10 and C19": "3 H at 1.09 to 1.11 Å and 1 N at 1.44 to 1.46 Å", "C6, C12, C15 and C17": "3 H at 1.09 to 1.10 Å and 1 C at 1.48 to 1.49 Å", "C7": "1 H at 1.08 Å and 2 N at 1.33 and 1.34 Å (N–C–N 108°)", "C9, C11, C13 and C14": "2 C at 1.35 to 1.49 Å and 1 N at 1.39 to 1.42 Å", "C16": "1 H at 1.12 Å, 2 N at 1.47 Å and 1 C at 1.48 Å", "H1, H2, H3, H4, H5, H6, H7, H8, H9, H10, H11, H12, H13, H14, H15, H16, H17, H18, H19, H20, H21, H22, H23, H24, H25, H26, H27, H28, H29, H30, H31 and H32": "1 C at 1.08 to 1.12 Å", "N1 and N2": "3 C at 1.33 to 1.46 Å", "N3 and N4": "3 C at 1.41 to 1.47 Å"}, "lowest_mixture_of_other_formulas": [{"formula": "CH4", "space_group": "I-43m", "share_of_atoms": 0.424, "formation_energy_eV_per_atom": -0.258, "structure_is_from": "the Materials Project"}, {"formula": "C", "share_of_atoms": 0.305}, {"formula": "NH3", "space_group": "P2_13", "share_of_atoms": 0.271, "formation_energy_eV_per_atom": -0.365, "structure_is_from": "the Materials Project"}], "energy_above_that_mixture_meV_per_atom": 154}, "structure": {"cell": {"a": 7.95, "b": 8.28, "c": 8.417, "alpha": 78.66, "beta": 65.48, "gamma": 79.9}, "sites": [["C", "1a", 0, 0, 0], ["C", "1a", 0.0025, 0.0287, 0.8274], ["C", "1a", 0.0587, 0.1411, 0.5242], ["C", "1a", 0.0829, 0.1435, 0.6776], ["C", "1a", 0.1876, 0.4334, 0.0701], ["C", "1a", 0.2513, 0.5719, 0.4193], ["C", "1a", 0.2941, 0.668, 0.8334], ["C", "1a", 0.3934, 0.8734, 0.1702], ["C", "1a", 0.44, 0.5763, 0.2767], ["C", "1a", 0.4732, 0.853, 0.5692], ["C", "1a", 0.4749, 0.4301, 0.7892], ["C", "1a", 0.5337, 0.2523, 0.8276], ["C", "1a", 0.5585, 0.5481, 0.652], ["C", "1a", 0.5736, 0.452, 0.2143], ["C", "1a", 0.5797, 0.2723, 0.2824], ["C", "1a", 0.6806, 0.6958, 0.0437], ["C", "1a", 0.7396, 0.537, 0.5005], ["C", "1a", 0.8204, 0.815, 0.9886], ["C", "1a", 0.8534, 0.4398, 0.9398], ["C", "1a", 0.8751, 0.9082, 0.6607], ["C", "1a", 0.8873, 0.872, 0.0966], ["C", "1a", 0.8922, 0.9104, 0.8196], ["C", "1a", 0.9558, 0.0228, 0.5151], ["H", "1a", 0.07, 0.0655, 0.0501], ["H", "1a", 0.0584, 0.5146, 0.1164], ["H", "1a", 0.1213, 0.2293, 0.4083], ["H", "1a", 0.1646, 0.2337, 0.6822], ["H", "1a", 0.1566, 0.3147, 0.0577], ["H", "1a", 0.1443, 0.6312, 0.3702], ["H", "1a", 0.1806, 0.7599, 0.8922], ["H", "1a", 0.2572, 0.4155, 0.1611], ["H", "1a", 0.2205, 0.4452, 0.4763], ["H", "1a", 0.2346, 0.6394, 0.5255], ["H", "1a", 0.2725, 0.8936, 0.2912], ["H", "1a", 0.3398, 0.9278, 0.5966], ["H", "1a", 0.3456, 0.8619, 0.0673], ["H", "1a", 0.4332, 0.1737, 0.8337], ["H", "1a", 0.471, 0.9813, 0.1266], ["H", "1a", 0.4427, 0.239, 0.3758], ["H", "1a", 0.5333, 0.8306, 0.4321], ["H", "1a", 0.5488, 0.2248, 0.9537], ["H", "1a", 0.566, 0.9172, 0.5952], ["H", "1a", 0.631, 0.1933, 0.1783], ["H", "1a", 0.6349, 0.7002, 0.933], ["H", "1a", 0.6677, 0.2161, 0.7262], ["H", "1a", 0.6753, 0.2388, 0.3505], ["H", "1a", 0.7253, 0.5699, 0.3742], ["H", "1a", 0.8077, 0.411, 0.5068], ["H", "1a", 0.7804, 0.4455, 0.8521], ["H", "1a", 0.7985, 0.816, 0.6525], ["H", "1a", 0.8315, 0.6191, 0.504], ["H", "1a", 0.893, 0.3104, 0.9785], ["H", "1a", 0.8554, 0.8252, 0.2344], ["H", "1a", 0.9412, 0.0214, 0.3926], ["H", "1a", 0.9784, 0.5031, 0.8642], ["N", "1a", 0.311, 0.5086, 0.8994], ["N", "1a", 0.4422, 0.6943, 0.6828], ["N", "1a", 0.5136, 0.7296, 0.2012], ["N", "1a", 0.7393, 0.521, 0.0932]], "relaxed_in": "r²SCAN+rVV10", "before_relaxation": {"source": "a measured one from the Crystallography Open Database", "space_group": "P1", "cell": {"a": 8.071, "b": 8.424, "c": 8.689, "alpha": 77.92, "beta": 64.47, "gamma": 79.29}, "sites": [["C", "1a", 0, 0, 0], ["C", "1a", 0.0009, 0.0264, 0.833], ["C", "1a", 0.0581, 0.1385, 0.5366], ["C", "1a", 0.0836, 0.1414, 0.6813], ["C", "1a", 0.1864, 0.4409, 0.0772], ["C", "1a", 0.262, 0.5669, 0.4291], ["C", "1a", 0.2976, 0.6702, 0.84], ["C", "1a", 0.3943, 0.8708, 0.1824], ["C", "1a", 0.4477, 0.5753, 0.2842], ["C", "1a", 0.4761, 0.8528, 0.5764], ["C", "1a", 0.4768, 0.4349, 0.7981], ["C", "1a", 0.5331, 0.2569, 0.8372], ["C", "1a", 0.5583, 0.5489, 0.664], ["C", "1a", 0.5784, 0.4572, 0.2194], ["C", "1a", 0.5862, 0.2765, 0.2811], ["C", "1a", 0.6831, 0.6991, 0.0522], ["C", "1a", 0.7395, 0.5373, 0.5109], ["C", "1a", 0.821, 0.8178, 0.9952], ["C", "1a", 0.8548, 0.4502, 0.9432], ["C", "1a", 0.8752, 0.9102, 0.6759], ["C", "1a", 0.8887, 0.8734, 0.096], ["C", "1a", 0.8926, 0.9111, 0.8284], ["C", "1a", 0.955, 0.0237, 0.5302], ["H", "1a", 0.066, 0.0662, 0.0342], ["H", "1a", 0.066, 0.5252, 0.1032], ["H", "1a", 0.1111, 0.2159, 0.4374], ["H", "1a", 0.172, 0.2282, 0.6742], ["H", "1a", 0.174, 0.3362, 0.0462], ["H", "1a", 0.175, 0.6282, 0.3952], ["H", "1a", 0.194, 0.7552, 0.8892], ["H", "1a", 0.245, 0.4402, 0.1512], ["H", "1a", 0.254, 0.4512, 0.4752], ["H", "1a", 0.257, 0.6362, 0.4992], ["H", "1a", 0.281, 0.8882, 0.2802], ["H", "1a", 0.355, 0.9282, 0.6132], ["H", "1a", 0.357, 0.8602, 0.0892], ["H", "1a", 0.434, 0.1892, 0.8412], ["H", "1a", 0.456, 0.9892, 0.1452], ["H", "1a", 0.466, 0.2652, 0.3572], ["H", "1a", 0.513, 0.8282, 0.4572], ["H", "1a", 0.528, 0.2322, 0.9512], ["H", "1a", 0.559, 0.8972, 0.6142], ["H", "1a", 0.637, 0.2032, 0.1932], ["H", "1a", 0.651, 0.7122, 0.9462], ["H", "1a", 0.669, 0.2342, 0.7362], ["H", "1a", 0.692, 0.2422, 0.3272], ["H", "1a", 0.727, 0.5632, 0.4022], ["H", "1a", 0.795, 0.4242, 0.5252], ["H", "1a", 0.797, 0.4632, 0.8622], ["H", "1a", 0.799, 0.8282, 0.6722], ["H", "1a", 0.808, 0.6262, 0.5122], ["H", "1a", 0.871, 0.3352, 0.9862], ["H", "1a", 0.872, 0.8292, 0.2102], ["H", "1a", 0.938, 0.0222, 0.4192], ["H", "1a", 0.974, 0.5272, 0.8582], ["N", "1a", 0.3125, 0.5126, 0.907], ["N", "1a", 0.4434, 0.6949, 0.6928], ["N", "1a", 0.519, 0.7303, 0.2112], ["N", "1a", 0.7453, 0.5261, 0.0975]]}}, "measured": ["Measured at 153 K: a = 8.071 Å, b = 8.424 Å, c = 8.689 Å, α = 77.92°, β = 64.47° and γ = 79.29° (Filipponi et al., Chemical Communications, 2003; COD 7113668). The relaxed volume is 5.2% smaller. In the measured cell, the relaxed fractional coordinates put every atom but H within 0.09 Å of its measured place, and every H within 0.32 Å. A measured place of H is often rough, above all where it was found with X-rays, which hardly see H and put it too near the atom that it is bonded to."], "notes_on_the_results": {"notes": ["DFT reaches this structure both by itself and after a learned potential has taken the relaxation's first steps. No distortion of lower symmetry was looked for, except any that an order of spins or orbitals brings, so the crystal may be unstable against one.", "Its volume ends 5% smaller than in the measured structure from which it began. The calculation leaves out thermal and zero-point expansion.", "The strongest bonds, judged by their lengths, form separate C₁₆H₁₉N₂ and C₇H₁₃N₂ groups, and the shortest contact between those is H–H at 2.10 Å. Between atoms other than H it is C–C at 3.26 Å.", "No moments survive from a start with parallel spins.", "The band gap is indirect, from the zone-boundary point k = (0.5, 0.5, 0.5) to the zone-boundary point k = (0.5, 0, 0.5). The least direct gap lies at the zone-boundary point k = (0.5, 0.5, 0.5). Here k is in the reciprocal axes of the conventional cell."]}, "run_times": {"relaxation_and_ground_state": ["The learned potential PET-MAD, first guess at the structure, which DFT may not use (59 atoms): 44 s on 4 vCPUs (Intel Xeon).", "r²SCAN+rVV10 single point, 2 runs (59 atoms, 3×3×3 k-mesh, spin-polarised): 22 to 29 s each on 16 vCPUs (AMD EPYC).", "r²SCAN+rVV10 relaxation, 4 runs (59 atoms): from 16 s (3×3×3 k-mesh, 2 steps) to 43 s (3×3×3 k-mesh, 13 steps) on 16 vCPUs (AMD EPYC), summing to 2.1 min.", "r²SCAN+rVV10 single point with band energies, 3 runs (59 atoms, 3×3×3 k-mesh): from 18 s (bands at 15 k-points) to 27 s (bands at 59 k-points) on 16 vCPUs (AMD EPYC), summing to 70 s.", "Together these used 69 vCPU-minutes."]}}